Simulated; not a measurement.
{"formula": "Ca2NiCu3Sn4", "space_group": "P-4m2", "property": "orbital make-up of the electronic states", "method": {"name": "r²SCAN, with Löwdin's projections of the states", "program": "our DFT code", "known_error": "In our tests on 61 crystals, our DFT code and VASP agreed within 0.05 eV on a centre and 1 point on a share nine times in ten, but another choice of orbitals often changes a share by 10 to 60% of itself, and typically moves a centre by 0.1 eV, or by 0.3 for an early metal's d and 0.7 for a metal's p."}, "notes": ["Our DFT code projects the states on free atoms' orbitals, made orthogonal by Löwdin's method, and our own script averages over energy, so counts and shares are approximate.", "A shell's centre is the mean energy of the middle 80% of its filled states, over all its element's atoms, and its marks are the means around their 10% and 90% points. Its count includes its share of the bonds, so a formally empty shell has one too.", "Energies are from the Fermi level, and states are counted down to −12 eV, or −17 for Sn 5s and Sn 5p. A shell may have gaps between its marks, so its centre is a mean and needn't be a level. Weight in a distant band can pull a mark far out, and the centre too.", "Densities of states are of both spins, and are converged to about 5%, except beside narrow peaks and in dips. Those at the Fermi level are averaged over about 0.1 eV, so beside a steep edge they take in its tail.", "The rest of the states lies in shells that aren't named, such as most elements' outer s, or in no orbital, as between the atoms. Most metals' empty p shells aren't projected on, so their neighbours' counts and shares take in part of that weight.", "The empty d shell of Ca is projected on for the shares, and not for the counts.", "The d shell of Ca is wide enough to take in part of the neighbours' states, so its weight at the Fermi level can be too high.", "These states are calculated without spin–orbit coupling, which would split Sn 5p."], "structure": {"cell": {"a": 4.425, "c": 10.598}, "sites": [["Ca", "2g", 0, 0.5, 0.2354], ["Ni", "1a", 0, 0, 0], ["Cu", "1b", 0.5, 0.5, 0], ["Cu", "2g", 0, 0.5, 0.6395], ["Sn", "1c", 0.5, 0.5, 0.5], ["Sn", "1d", 0, 0, 0.5], ["Sn", "2g", 0, 0.5, 0.8795]], "relaxed_in": "r²SCAN", "starting_structure": "a calculated one from the Alexandria database"}, "values": {"filled_shells": {"Ni 3d": {"electrons_per_atom": 9.0, "centre_eV": -1.65, "lower_mark_eV": -2.6, "upper_mark_eV": -0.7}, "Cu 3d": {"electrons_per_atom": 9.8, "centre_eV": -3.42, "lower_mark_eV": -4.1, "upper_mark_eV": -2.5}, "Sn 5s": {"electrons_per_atom": 1.6, "centre_eV": -7.61, "lower_mark_eV": -9.9, "upper_mark_eV": -2.6}, "Sn 5p": {"electrons_per_atom": 3.3, "centre_eV": -2.93, "lower_mark_eV": -6.1, "upper_mark_eV": -0.6}}, "states_at_the_fermi_level_per_eV_per_atom": 0.44, "mean_states_per_eV_per_atom_in_ranges_from_the_fermi_level": {"−1.5 to 0 eV": 0.62, "−0.3 to 0 eV": 0.45, "0 to 0.3 eV": 0.42, "0 to 1.5 eV": 0.32}, "shares_at_the_fermi_level_percent": {"Sn 5p": 42, "Ni 3d": 17, "Ca 3d": 17, "Cu 3d": 7, "Sn 5s": 6, "the rest": 11}, "states_at_the_fermi_level_per_eV_per_atom_of_its_element": {"Ca 3d": 0.36, "Ni 3d": 0.72, "Cu 3d": 0.11, "Sn 5s": 0.07, "Sn 5p": 0.46}}, "ground_state": {"method": "r²SCAN", "program": "our DFT code", "energy_above_hull_meV_per_atom": 45, "magnetic_order": "none"}, "notes_on_the_results": {"notes": ["Within 1.5 eV of the Fermi level the density of states, per eV and atom and averaged over about 0.1 eV, is highest (1.17) at the lower end of that range. Within 1.5 eV of the Fermi level it is lowest (0.20) at +1.25 eV."]}, "run_times": {"this_property": ["Our DFT code, r²SCAN single point with density of states, 2 runs (10 atoms, 256 k-points, 1,575-point k-mesh for the density of states): 62 to 63 s each on 16 vCPUs (Intel Xeon).", "Of these, the runs added for the analysis of the shells (methods run: r²SCAN) used 17 vCPU-minutes.", "Of these, the runs added for the analysis of the Fermi level (methods run: r²SCAN) used 17 vCPU-minutes.", "A calculation may also rest on runs that weren't added for it."]}}